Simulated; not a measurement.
{"formula": "MgCd4Te5", "space_group": "I-4m2", "property": "orbital make-up of the electronic states", "method": {"name": "r²SCAN+rVV10, with Löwdin's projections of the states", "program": "our DFT code", "known_error": "In our tests on 61 crystals, our DFT code and VASP agreed within 0.05 eV on a centre and 1 point on a share nine times in ten, but another choice of orbitals often changes a share by 10 to 60% of itself, and typically moves a centre by 0.1 eV, or by 0.3 for an early metal's d and 0.7 for a metal's p."}, "notes": ["Our DFT code projects the states on free atoms' orbitals, made orthogonal by Löwdin's method, and our own script averages over energy, so counts and shares are approximate.", "A shell's centre is the mean energy of the middle 80% of its filled states, over all its element's atoms, and its marks are the means around their 10% and 90% points. Its count includes its share of the bonds, so a formally empty shell has one too.", "In our tests against measurement (in arXiv:1505.05245 and arXiv:2007.11150), r²SCAN put the d states of Zn and Cd 1.6 to 3.2 eV too high.", "Energies are from the valence-band top, and states are counted down to −17 eV. A shell may have gaps between its marks, so its centre is a mean and needn't be a level. Weight in a distant band can pull a mark far out, and the centre too.", "The shares of the highest filled and the lowest empty state are means over any states that are degenerate with them. Those within 0.3 eV can differ, since a flatter band nearby can outweigh that state.", "These states are calculated without spin–orbit coupling, which would split Te 5p.", "The remaining notes are on the crystal's structure and ground state.", "The gap in r²SCAN+rVV10 is typically 20 to 30% too narrow, by our tests.", "With spin–orbit coupling a gap in r²SCAN+rVV10 is usually too narrow, so it needn't be nearer the real one than the gap without."], "caution": "Some of these results are doubtful; see the notes after them.", "structure": {"cell": {"a": 4.602, "c": 32.477}, "sites": [["Mg", "2a", 0, 0, 0], ["Cd", "4e", 0, 0, 0.1997], ["Cd", "4e", 0, 0, 0.4009], ["Te", "2c", 0, 0.5, 0.25], ["Te", "4f", 0, 0.5, 0.0484], ["Te", "4f", 0, 0.5, 0.6494]], "relaxed_in": "r²SCAN+rVV10", "starting_structure": "a calculated one, made by putting other elements into a structure from the Materials Project or the Crystallography Open Database and relaxing it with the learned potential PET-OMat"}, "values": {"filled_shells": {"Cd 4d": {"electrons_per_atom": 10.0, "centre_eV": -8.21, "lower_mark_eV": -8.4, "upper_mark_eV": -7.9}, "Te 5s": {"electrons_per_atom": 1.9, "centre_eV": -10.65, "lower_mark_eV": -11.0, "upper_mark_eV": -7.7}, "Te 5p": {"electrons_per_atom": 5.1, "centre_eV": -1.88, "lower_mark_eV": -4.0, "upper_mark_eV": -0.7}}, "shares_within_0.3_eV_of_the_valence_band_top_percent": {"Te 5p": 93, "Cd 4d": 4, "the rest": 3}, "shares_within_0.3_eV_of_the_conduction_band_bottom_percent": {"Te 5s": 24, "Te 5p": 11, "the rest": 65}, "shares_of_the_highest_filled_state_percent": {"Te 5p": 94, "Cd 4d": 4, "the rest": 2}, "shares_of_the_lowest_empty_state_percent": {"Te 5s": 28, "Te 5p": 3, "the rest": 70}}, "ground_state": {"method": "r²SCAN+rVV10", "program": "our DFT code", "energy_above_hull_meV_per_atom": 1, "magnetic_order": "none"}, "notes_on_the_results": {"notes": ["The rest of the states lies in shells that aren't named, such as most elements' outer s, or in no orbital, as between the atoms. At the conduction-band bottom it is so large that the named shells are a poor description. Most metals' empty p shells aren't projected on, so their neighbours' counts and shares take in part of that weight."]}, "run_times": {"this_property": ["Our DFT code, r²SCAN+rVV10 single point with density of states (10 atoms, 6×6×6 k-mesh, 12×12×12 k-mesh for the density of states): 67 s on 16 vCPUs (AMD EPYC)."]}}